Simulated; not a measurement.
{"formula": "Ca2AlTaO6", "space_group": "P2_1/c", "property": "relaxed structure and ground state", "method": {"name": "r²SCAN", "program": "dft", "spin_orbit_shift_from": {"band gap": "r²SCAN+SOC", "formation energy": "r²SCAN+SOC"}, "in_general": "The crystal is relaxed with density functional theory in a plane-wave PAW code, using r²SCAN, a meta-GGA functional, with spin. DFT starts from a learned potential's guess (PET-MAD or PET-OMat) where that lies near the starting structure, and from the starting structure too where the guess goes far. A few collinear magnetic orders are tried wherever a moment survives, and the relaxation keeps the starting symmetry unless such an order lowers it. All this is at 0 K, for perfectly ordered crystals, without zero-point energy, spin–orbit coupling, a Hubbard U or long-range dispersion forces."}, "structure": {"cell": {"a": 5.361, "b": 5.423, "c": 9.299, "beta": 125.07}, "sites": [["Ca", "4e", 0.2415, 0.0359, 0.749], ["Al", "2a", 0, 0, 0], ["Ta", "2d", 0.5, 0, 0.5], ["O", "4e", 0.1705, 0.2173, 0.4627], ["O", "4e", 0.2449, 0.709, 0.4621], ["O", "4e", 0.3172, 0.0163, 0.2452]], "relaxed_in": "r²SCAN", "starting_structure": "a calculated one from the Open Quantum Materials Database", "before_relaxation": {"space_group": "P2_1/c", "cell": {"a": 5.363, "b": 5.422, "c": 9.299, "beta": 125.05}, "sites": [["Ca", "4e", 0.2402, 0.0368, 0.7486], ["Al", "2a", 0, 0, 0], ["Ta", "2d", 0.5, 0, 0.5], ["O", "4e", 0.1678, 0.2178, 0.4607], ["O", "4e", 0.2423, 0.7085, 0.4599], ["O", "4e", 0.3206, 0.0173, 0.2447]]}}, "values": {"volume_Å3_per_atom": 11.06, "density_g_per_cm3": 5.76, "formation_energy_eV_per_atom": -3.365, "cohesive_energy_eV_per_atom": 6.64, "band_gap_eV": 4.77, "least_direct_gap_eV": 4.85, "formation_energy_with_spin_orbit_eV_per_atom": -3.363, "band_gap_with_spin_orbit_eV": 4.68, "magnetic_order": "none"}, "notes_on_the_results": {"notes": ["Relaxed Ca₂AlTaO₆: space group P2_1/c, 20 atoms in the primitive cell, 11.06 Å³ per atom, 5.76 g/cm³", "Neighbours: Ca has 10 O (8 at 2.35 to 2.68 and 2 at 3.03 to 3.04 Å) [2 more O at 3.21 to 3.22 Å]. Al has 6 O (4 at 1.91 and 2 at 1.92 Å) [AlO₆ octahedron]. Ta has 6 O at 1.98 Å [TaO₆ octahedron]. O1 has 1 Al at 1.92 Å, 1 Ta at 1.98 Å (Al–O–Ta 156°) and 3 Ca (1 at 2.38, 1 at 2.60 and 1 at 2.65 Å). O2 has 1 Al at 1.91 Å, 1 Ta at 1.98 Å (Al–O–Ta 156°) and 3 Ca (1 at 2.38, 1 at 2.59 and 1 at 2.68 Å). O3 has 1 Al at 1.91 Å, 1 Ta at 1.98 Å (Al–O–Ta 156°) and 4 Ca (2 at 2.35 to 2.47 and 2 at 3.03 to 3.04 Å). The shortest Ca–Al distance is 3.15 Å, Ca–Ta 3.16 Å, Ca–Ca 3.76 Å and Al–Ta 3.81 Å.", "Formation energy: −3.365 eV per atom, from fcc Ca (space group Fm-3m), fcc Al (space group Fm-3m), bcc Ta (space group Im-3m) and O₂ molecules.", "Magnetism: no moments survive from a start with parallel spins.", "Band gap (r²SCAN): 4.77 eV, indirect, from a point near k = (0.4, 0.39, −0.4) to Γ. The least direct gap is 4.85 eV, at Γ. Here k is in the reciprocal axes of the conventional cell.", "Band gap in r²SCAN, with spin–orbit coupling: 4.68 eV, against 4.77 eV without it. With it the least direct gap is 4.76 eV.", "In r²SCAN the coupling raises the formation energy by 0.002 eV per atom, to −3.363."]}, "run_times": {"this_calculation": ["r²SCAN single point, 3 runs (20 atoms): from 8 s (36 k-points) to 43 s (200 k-points) on 4 vCPUs (Intel Xeon), summing to 73 s.", "r²SCAN relaxation (20 atoms, 36 k-points, 4 steps): 10 s on 4 vCPUs (Intel Xeon 6975P-C).", "r²SCAN single point with band energies, 2 runs (20 atoms, 36 k-points): 11 s (bands at 40 k-points) and 17 s (bands at 97 k-points) on 4 vCPUs (Intel Xeon 6975P-C).", "r²SCAN+SOC single point with band energies (20 atoms, 36 k-points, bands at 14 k-points): 31 s on 4 vCPUs (AMD EPYC 9R45).", "Together these used 9.5 vCPU-minutes."]}}